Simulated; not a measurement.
{"fragment": "Ru(dmbd)(CO)3", "formula": "RuC9H10O3", "covered_by": "CO*, 6 in the cell, or 3.8 a nm²", "abbreviations": {"dmbd": "2,3-dimethylbutadiene, C6H10"}, "face": "Ru(0001)", "about": "Part of a network of reactions for the thermal atomic layer deposition of Ru on itself. The slab was cut from the crystal at rev-vdW-DF2's lattice (a = 2.711, c = 4.276 Å), and is 6.4 Å thick, with its lowest 50% of atoms held. In rev-vdW-DF2's tests of this slab with Cl, CO and an adatom, a finer k-mesh than the energies' moved an energy of adsorption by up to 0.01 eV (0.5%), a wider cell (where the site was the same) by 0.01 eV (0.6%), and more held layers by 0.07 eV (3.3%), where the percentages are of those energies' mean size.", "method": "Plane-wave PAW DFT in our DFT code. rev-vdW-DF2 made the structures and vibrations, from starts that learned potentials proposed, and r²SCAN+rVV10, optB88-vdW and RPBE are single points on those structures. optB88-vdW is close kin to rev-vdW-DF2, so their agreement shows little. RPBE has no dispersion, so it binds large fragments too weakly, to the slab and to each other. A star marks what is adsorbed. Energies are electronic, with no zero-point energy unless they say so. PET-MAD ran with D3 dispersion. The slab is Ru100, with its lowest 50 atoms held, in a cell of 1.59 nm² by 25 Å, with a dipole correction. Its k-mesh is 2×2 shifted for structures and 3×3 shifted for energies, which are extrapolated from a Gaussian smearing of 0.2 eV. Each energy had a search for lower electronic states. rev-vdW-DF2's also tested for a magnet, and the other methods have spin only where it found one. In a bond or a structure the slab's atoms are marked (s) and the layer's (l), and z is from the slab's highest atom under the layer alone. Atoms count as bonded within 1.22 times the sum of their covalent radii plus 0.1 Å, and hollows of different stacking aren't told apart. Wavenumbers are with the slab held still, so by the reduced mass the stretch of a bond to one of its atoms is too low, by up to about half where that atom is much the lighter. The layer is held still too, so the stretch of a heavy atom's bond to one of its light atoms can be several times too low. The layer's copies are spectators, and whatever the equation names is added to them. Every structure has that same count, which stay whole on the slab but are arranged anew, and its energy is taken against the layer alone, as its own search arranged it, which needn't be the lowest way. What is added can squeeze the spectators into the rest of a small cell, which can cost more than on a wide face at this coverage. Only a metal atom that is added, bare or in a complex, may bond to spectators, and not if one of its ligands is their like. Any other bond to one counts as another species, and so as another step. Whether such a layer would form, or last at a process's temperature, isn't tested here.", "the_layer_alone_in_rev-vdW-DF2": {"copies_by_their_bonds": {"C to 1 Ru": 6}}, "known_errors": ["Against 9 binding energies of H, O and small molecules on Ru, Rh and Ir, derived from measurements, the mean absolute error was 0.33 eV (29% of the mean size) in rev-vdW-DF2, 0.49 (43%) in r²SCAN+rVV10, 0.33 (29%) in optB88-vdW and 0.29 (25%) in RPBE. In rev-vdW-DF2, all of them were too strong. RPBE's error is mostly that of NH₃ and two alkanes, which it binds too weakly or not at all. In rev-vdW-DF2, 7 differences between them of over 0.2 eV (0.61 on average) were 25% off, and 100% had the right sign. So rev-vdW-DF2 missed our pass mark (0.2 eV and 25%, with differences under 50% off and 85% right in sign). Trends between faces are barely tested. No measured case had a halogen, a precursor or a large ligand, or was on Mo or a compound.", "In all 26 whole reactions that were checked against tabulated enthalpies (of metal halides, carbonyls and RuO₄), all four methods put the way from the gaseous precursor to the film too far uphill, by a mean 1.6 to 1.9 eV a molecule (47% to 57% of the mean size). Their spread doesn't show this error, and how it's shared among the steps is unknown.", "That check is of clean faces. Among spectators only two values were checked, water's binding among O on Ru and CO's barrier to burning among O on Rh (with 0.44 of a layer, against the measured 0.5), and the mean absolute error was 0.18 eV (20% of the mean size) in rev-vdW-DF2, 0.33 (37%) in r²SCAN+rVV10, 0.18 (21%) in optB88-vdW and 0.27 (30%) in RPBE. These are too few for a pass.", "A lower arrangement may exist. A fragment that is no step's reactant has seldom had such a start.", "Of 161 random states and tops on covered faces, a search twice as long from another seed found one lower by over 0.1 eV for 29 (18%), by 1.12 eV at most, and only a higher one for 25. It found one for 1 of the 2 that had none.", "In 14 random cases with no spin in the narrower cells, VASP's r²SCAN+rVV10 gave the saddles' heights over their two ends within 0.008 eV of this program's on average (1.0% of their mean size), and 0.04 eV at worst."], "search": "The learned potential PET-MAD relaxed 56 starts, and then 32 changes to the lowest. The starts brought the free molecule down onto the layer or into a hole in it, or took its poses from the clean face, so a lower form may lie behind a barrier. Another learned potential relaxed the lowest again. DFT relaxed 6 of the proposed structures. The given state is from one that was taken from the path of a step.", "reaction": "Ru(dmbd)(CO)3(g) → Ru(dmbd)(CO)3*", "its_energy_eV": {"covered": {"rev-vdW-DF2": -3.88, "r²SCAN+rVV10": -4.54, "optB88-vdW": -3.62, "RPBE": -0.08, "range": "4.46 eV, 147% of their mean size (0.92 eV without RPBE)", "signs": "agree"}}, "entrance": "PET-MAD pressed the molecule through the layer onto the slab and lifted it off in several ways, and DFT relaxed only the highest point of the lowest one or two, with the height of its centre held and springs that keep its bonds from stretching far, which can raise it. A point whose layer then moved by over 0.8 Å is passed over, so the easiest way in may be lower. It lay 2.5 Å from the slab, and at -0.44 eV against the free molecule in rev-vdW-DF2. So no clear barrier over the gas was seen, but the potential may hide one further in. The layer moved by up to 0.3 Å in that relaxation, so a point further in may lie higher.", "in_rev-vdW-DF2": {"bonded": "Ru to 3 Ru; C to 1 Ru (×3); C to 3 Ru (×2); H to 1 Ru", "bonds_to_the_slab_Å": {"Ru1–Ru(s)": [2.58, 2.65, 2.76], "C10–Ru(s)": [2.31], "C11–Ru(s)": [2.22, 2.33, 2.53], "H12–Ru(s)": [1.99], "C18–Ru(s)": [2.03, 2.1, 2.11], "C20–Ru(s)": [2.09], "C22–Ru(s)": [1.96]}, "own_bonds_Å": {"Ru1–C2": 2.2, "Ru1–C5": 2.53, "C2–C5": 1.41, "C5–C6": 1.5, "C5–C10": 1.46, "C10–C11": 1.46, "C11–H12": 1.15, "C10–C14": 1.51, "Ru1–O19": 2.24, "C18–O19": 1.25, "Ru1–C20": 1.95, "C20–O21": 1.2, "Ru1–C22": 2.12, "C22–O23": 1.18}, "bader_charge_e": -0.99, "bader_charges_e": {"Ru1": 0.61, "C2": -0.15, "C5": -0.03, "C6": 0.02, "C10": -0.07, "C11": -0.27, "C14": -0.03, "C18": 0.4, "O19": -1.08, "C20": 0.68, "O21": -1.1, "C22": 0.73, "O23": -1.07}, "work_function_eV": {"the_layer_alone": 5.92, "with_it": 5.43}, "wavenumbers_cm-1": "60 79 81 99 117 144 155 167 176 182 193 199 215 257 269 286 302 329 338 353 354 376 393 397 410 424 433 453 465 471 477 483 558 691 703 747 881 889 936 959 977 990 992 1082 1143 1198 1297 1303 1338 1342 1357 1384 1398 1401 1420 1459 1472 1683 1793 2460 2576 2794 2845 2912 2947 3021 3061 3077 3118", "to_the_nearest_spectators_Å": ["C18–C(l) 2.96", "O21–C(l) 3.20", "H13–C(l) 3.35"], "structure_Å": "Ru1 0.00 0.00 2.08; C2 0.10 -1.28 3.87; H3 -0.60 -0.84 4.59; H4 1.15 -1.21 4.15; C5 -0.38 -2.31 3.05; C6 -1.81 -2.74 3.19; H7 -2.29 -2.97 2.21; H8 -2.43 -2.00 3.70; H9 -1.85 -3.68 3.78; C10 0.52 -3.13 2.24; C11 0.08 -4.41 1.69; H12 0.90 -5.21 1.82; H13 -0.86 -4.85 2.08; C14 2.00 -3.02 2.54; H15 2.24 -3.54 3.49; H16 2.36 -1.99 2.63; H17 2.64 -3.60 1.82; C18 2.58 0.21 1.28; O19 2.19 0.29 2.46; C20 -1.94 -0.04 1.91; O21 -2.94 0.16 2.54; C22 -0.07 2.12 1.94; O23 -0.05 2.75 2.94; Ru(s) 1.21 -0.58 -0.12; Ru(s) -0.09 1.82 0.01; Ru(s) -1.47 -0.58 -0.05; Ru(s) -0.05 -2.96 0.01; Ru(s) -1.46 -5.26 -0.13; Ru(s) 1.25 -5.30 -0.13; Ru(s) 3.99 -0.58 0.04; Ru(s) 2.63 1.82 -0.07; C(l) 5.05 -1.40 1.50; C(l) -5.59 1.83 1.87; C(l) -2.79 -7.58 1.88"}, "notes": ["So that value says nothing of the layer's effect, and isn't given."], "doubts": ["Some of these results are doubtful; see the notes after them."], "notes_on_the_results": {"doubts": ["Ru(dmbd)(CO)3* has a ligand that touches its Ru only by another atom than the usual C, which is 2.71 Å away.", "In rev-vdW-DF2 1 of 6 starts of Ru(dmbd)(CO)3* didn't stay as they were. The lowest of those became Ru(dmbd)(CO)2* + CO*, 0.32 eV above the given state, which may be short-lived."]}, "run_times": ["a search for a fragment's layers with the learned potential PET-MAD (162 atoms): 6,387 s on 16 vCPUs (Intel Xeon).", "anneals by molecular dynamics, and relaxations with a learned potential, and not DFT (112 atoms): 91 s on one shared H100.", "relaxations with a learned potential, and not DFT, 2 runs (112 to 135 atoms): 1 to 2 s each on one shared H100.", "rev-vdW-DF2 relaxation of a slab in our DFT code, 10 runs (112 to 135 atoms): 231 to 1,255 s each on 16 vCPUs (AMD EPYC, Intel Xeon).", "rev-vdW-DF2 single point on a slab in our DFT code, with a search for lower electronic states, 4 runs (112 to 135 atoms): 95 to 1,038 s each on 16 vCPUs (AMD EPYC, Intel Xeon).", "a search for a fragment's poses with the learned potential PET-MAD (123 atoms): 978 s on 16 vCPUs (AMD EPYC).", "a search for a fragment's poses among spectators with the learned potential PET-MAD (135 atoms): 1,200 s on 16 vCPUs (Intel Xeon).", "r²SCAN+rVV10 single point on a slab in our DFT code, with a search for lower electronic states, 4 runs (112 to 135 atoms): 427 to 1,086 s each on 16 vCPUs (AMD EPYC, Intel Xeon).", "optB88-vdW single point on a slab in our DFT code, with a search for lower electronic states, 4 runs (112 to 135 atoms): 123 to 497 s each on 16 vCPUs (AMD EPYC, Intel Xeon).", "RPBE single point on a slab in our DFT code, with a search for lower electronic states, 4 runs (112 to 135 atoms): 132 to 268 s each on 16 vCPUs (AMD EPYC, Intel Xeon).", "rev-vdW-DF2 force constants of an adsorbate by finite differences in our DFT code, 4 runs (135 atoms): 1,086 to 1,349 s each on 16 vCPUs (AMD EPYC).", "rev-vdW-DF2 relaxation with a molecule's height held in our DFT code, with the learned potential PET-MAD choosing the steps, 2 runs (135 atoms): 1,334 to 1,386 s each on 16 vCPUs (AMD EPYC, Intel Xeon).", "a run of our DFT code that needed more memory, 2 runs (112 to 135 atoms): 384 to 833 s each on 16 vCPUs (AMD EPYC, Intel Xeon).", "rev-vdW-DF2 single point on a slab in our DFT code, with a search for lower electronic states, 2 runs (112 to 135 atoms): 620 to 675 s each on 32 vCPUs (AMD EPYC, Intel Xeon)."]}